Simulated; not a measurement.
{"formula": "C3H9Cl2PPt", "space_group": "P2_1/c", "property": "electric field gradients and quadrupole couplings", "method": {"name": "r²SCAN+rVV10", "program": "dft", "known_error": "In our tests on 74 crystals, 83 quadrupole couplings of various elements lay typically 10% from the measured ones, and within 25% four times in five, though small ones can be far off."}, "notes": ["The gradients are for atoms at rest. Vzz is the tensor's principal value of largest size. A coupling is the size of eQVzz/h, for the isotope's tabulated quadrupole moment Q (Stone, IAEA, INDC(NDS)-0833, 2021). A site's number counts its element's sites in the structure's order.", "Spin–orbit coupling is left out, which can move the gradients at and beside Pt. In our tests it moved some heavy elements' by next to nothing, and Bi's in Bi₂Se₃ by over half.", "Our tests had no ²H. Where water or a CH₃, NH₃ or NH₄ group turns, a measured coupling is an average, and can be far smaller.", "The remaining notes are on the crystal's structure and ground state.", "In a crystal of molecules, the gap in r²SCAN+rVV10 was typically 35 to 45% narrower than by G₀W₀ in our tests.", "With spin–orbit coupling a gap in r²SCAN+rVV10 is usually too narrow, so it needn't be nearer the real one than the gap without."], "caution": "Some of these results are doubtful; see the notes after them.", "values": {"sites": {"Pt": {"Vzz_1e21_V_per_m2": null}, "C1": {"Vzz_1e21_V_per_m2": 0.76, "asymmetry": 0.35}, "C2": {"Vzz_1e21_V_per_m2": 0.86, "asymmetry": 0.44}, "C3": {"Vzz_1e21_V_per_m2": 0.9, "asymmetry": 0.24}, "P": {"Vzz_1e21_V_per_m2": -2.58, "asymmetry": 0.24}, "H1": {"Vzz_1e21_V_per_m2": 2.8, "asymmetry": 0.01, "isotope": "2H", "quadrupole_coupling_size_MHz": 0.193, "highest_NQR_line_MHz": 0.145}, "H2": {"Vzz_1e21_V_per_m2": 2.79, "asymmetry": 0.01, "isotope": "2H", "quadrupole_coupling_size_MHz": 0.193, "highest_NQR_line_MHz": 0.145}, "H3": {"Vzz_1e21_V_per_m2": 2.76, "asymmetry": 0.01, "isotope": "2H", "quadrupole_coupling_size_MHz": 0.191, "highest_NQR_line_MHz": 0.144}, "H4": {"Vzz_1e21_V_per_m2": 2.78, "asymmetry": 0.01, "isotope": "2H", "quadrupole_coupling_size_MHz": 0.192, "highest_NQR_line_MHz": 0.145}, "H5": {"Vzz_1e21_V_per_m2": 2.74, "asymmetry": 0.01, "isotope": "2H", "quadrupole_coupling_size_MHz": 0.189, "highest_NQR_line_MHz": 0.143}, "H6": {"Vzz_1e21_V_per_m2": 2.86, "asymmetry": 0.01, "isotope": "2H", "quadrupole_coupling_size_MHz": 0.197, "highest_NQR_line_MHz": 0.149}, "H7": {"Vzz_1e21_V_per_m2": 2.8, "asymmetry": 0.01, "isotope": "2H", "quadrupole_coupling_size_MHz": 0.193, "highest_NQR_line_MHz": 0.146}, "H8": {"Vzz_1e21_V_per_m2": 2.69, "asymmetry": 0.01, "isotope": "2H", "quadrupole_coupling_size_MHz": 0.186, "highest_NQR_line_MHz": 0.14}, "H9": {"Vzz_1e21_V_per_m2": 2.73, "asymmetry": 0.01, "isotope": "2H", "quadrupole_coupling_size_MHz": 0.188, "highest_NQR_line_MHz": 0.142}, "Cl1": {"Vzz_1e21_V_per_m2": -15.2, "asymmetry": 0.98, "isotope": "35Cl", "quadrupole_coupling_size_MHz": 30.0, "highest_NQR_line_MHz": 17.2}, "Cl2": {"Vzz_1e21_V_per_m2": 22.5, "asymmetry": 0.11, "Vzz_axis": "towards a neighbouring Pt", "isotope": "35Cl", "quadrupole_coupling_size_MHz": 44.4, "highest_NQR_line_MHz": 22.2}}}, "structure": {"cell": {"a": 6.47, "b": 10.502, "c": 11.629, "beta": 107.17}, "sites": [["Pt", "4e", 0.0023, 0.1077, 0.3827], ["C", "4e", 0.0879, 0.6189, 0.4142], ["C", "4e", 0.2619, 0.6718, 0.8139], ["C", "4e", 0.4685, 0.5836, 0.3408], ["P", "4e", 0.2072, 0.6602, 0.2971], ["H", "4e", 0.0667, 0.1677, 0.1014], ["H", "4e", 0.0638, 0.516, 0.4136], ["H", "4e", 0.1096, 0.6194, 0.7918], ["H", "4e", 0.1961, 0.6486, 0.5015], ["H", "4e", 0.3556, 0.6511, 0.9067], ["H", "4e", 0.3548, 0.6426, 0.754], ["H", "4e", 0.4459, 0.0189, 0.8465], ["H", "4e", 0.4389, 0.121, 0.0712], ["H", "4e", 0.4464, 0.1039, 0.2253], ["Cl", "4e", 0.2338, 0.0423, 0.5815], ["Cl", "4e", 0.2587, 0.2513, 0.3646]], "relaxed_in": "r²SCAN+rVV10", "starting_structure": "a measured one from the Crystallography Open Database"}, "ground_state": {"method": "r²SCAN+rVV10", "program": "dft", "energy_above_hull_meV_per_atom": 0, "magnetic_order": "none"}, "notes_on_the_results": {"notes": ["In 10²¹ V/m², Vzz comes out as +4.09 (asymmetry 0.40) at Pt. That isn't given as a value, since it's what is left of large parts that cancel, on which our codes have disagreed.", "By Löwdin's projections, Cl1's p orbital along the axis of Vzz holds 1.97 electrons, and the two across it 1.71 each on average; Cl2's p orbital along the axis of Vzz holds 1.59 electrons, and the two across it 1.96 each on average. These counts move charge from anions to cations, so they compare only between sites with like neighbours, and to about 0.03 electron. In our tests such counts followed large changes of a gradient, but not always those of about 10%.", "Where the asymmetry is near 1, Vzz's sign and axis say little.", "The remaining notes are on the crystal's structure and ground state.", "Its volume ends 5% smaller than in the measured structure from which it began. The calculation leaves out thermal and zero-point expansion."]}, "run_times": {"this_property": ["r²SCAN+rVV10 single point with electric field gradients (64 atoms, 48 k-points): 35 s on 16 vCPUs (Intel Xeon).", "r²SCAN+rVV10 single point (64 atoms, 48 k-points): 70 s on 16 vCPUs (Intel Xeon).", "Together these used 28 vCPU-minutes."]}}